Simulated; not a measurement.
{"formula": "C14H14ClN3O2", "space_group": "P2_1", "property": "effective masses", "method": {"name": "r²SCAN+rVV10 without spin–orbit coupling or phonons, as the bare bands' conductivity masses, averaged over each edge's carriers at 300 K", "program": "The DFT code and BoltzTraP2 26.3.1"}, "notes": ["A carrier's mass is the harmonic mean over directions.", "The distance to the next band is the least at one k-point, among the states within 0.1 eV of the edge.", "A density-of-states mass gives the effective density of states at 300 K, and can lie under the conductivity mass where a band isn't parabolic.", "Values are capped at 50 mₑ. A heavier mass is only rough, and the interpolation's noise can make it far too light.", "The remaining notes are on the crystal's structure and ground state.", "In a crystal of molecules, the gap in r²SCAN+rVV10 was typically 35 to 45% narrower than by G₀W₀ in our tests."], "structure": {"cell": {"a": 6.553, "b": 3.79, "c": 26.298, "beta": 94.67}, "sites": [["C", "2a", 0.028, 0, 0.4204], ["C", "2a", 0.0294, 0.7294, 0.3377], ["C", "2a", 0.0845, 0.6188, 0.2455], ["C", "2a", 0.109, 0.2651, 0.7788], ["C", "2a", 0.1005, 0.1778, 0.9444], ["C", "2a", 0.1322, 0.9062, 0.3786], ["C", "2a", 0.1767, 0.1434, 0.6617], ["C", "2a", 0.1784, 0.4169, 0.5797], ["C", "2a", 0.2501, 0.4632, 0.2244], ["C", "2a", 0.2812, 0.2385, 0.6201], ["C", "2a", 0.2769, 0.3848, 0.172], ["C", "2a", 0.3088, 0.3467, 0.9502], ["C", "2a", 0.4351, 0.1943, 0.1576], ["C", "2a", 0.4637, 0.1186, 0.1041], ["H", "2a", -0.0182, 0.3657, 0.931], ["H", "2a", 0.0625, 0.0765, 0.9813], ["H", "2a", 0.086, 0.3636, 0.8169], ["H", "2a", 0.1055, 0.1418, 0.4521], ["H", "2a", 0.0991, -0.0437, 0.9179], ["H", "2a", 0.1652, 0.4793, 0.7559], ["H", "2a", 0.1638, 0.4837, 0.1429], ["H", "2a", 0.2309, 0.0672, 0.7829], ["H", "2a", 0.2567, -0.0035, 0.6926], ["H", "2a", 0.2911, 0.9786, 0.377], ["H", "2a", 0.3123, 0.5799, 0.9745], ["H", "2a", 0.4402, 0.1657, 0.6192], ["H", "2a", 0.4277, 0.1662, 0.9656], ["H", "2a", 0.4521, 0.5893, 0.814], ["O", "2a", 0.3462, 0.1949, 0.0676], ["O", "2a", 0.3573, 0.4499, 0.8994], ["N", "2a", 0.1401, 0.6199, 0.2964], ["N", "2a", 0.3303, 0.4767, 0.3062], ["N", "2a", 0.395, 0.3835, 0.2631], ["Cl", "2a", 0.3141, 0.5473, 0.5289]], "relaxed_in": "r²SCAN+rVV10", "starting_structure": "a measured one from the Crystallography Open Database"}, "values": {"electron_mass_mₑ": 4.5, "electron_masses_by_direction_mₑ": {"along b": 1.7, "along a": 14, "normal to the ab plane": "over 50"}, "electron_density_of_states_mass_mₑ": 5.0, "effective_density_of_conduction_states_at_300_K_per_cm3": 2.8e+20, "conduction_bottom_at": "Γ", "distance_to_the_next_conduction_band_eV": 0.0, "hole_mass_mₑ": 25, "hole_masses_by_direction_mₑ": {"along b": 8.7, "at 30° from a": "over 50", "at 20° from [101]": "over 50"}, "hole_density_of_states_mass_mₑ": 14, "effective_density_of_valence_states_at_300_K_per_cm3": 1.3e+21, "valence_top_at": "Γ", "distance_to_the_next_valence_band_eV": 0.01}, "ground_state": {"method": "r²SCAN+rVV10", "program": "dft", "energy_above_hull_meV_per_atom": 278, "magnetic_order": "none"}, "notes_on_the_results": {"notes": ["Electrons, whose edge lies at Γ: 1.68 mₑ along b, 14.3 along a and 1500 normal to the ab plane, with a harmonic mean of 4.51. Their density-of-states mass, with all bands and valleys, is 5.02 mₑ. At the edge's own wavevector, the next band lies 0.01 eV higher. Among the states within 0.1 eV of the edge, that vertical distance falls to zero.", "Holes, whose edge lies at Γ: 8.71 mₑ along b, 200 at 30° from a and 560 at 20° from [101], with a harmonic mean of 24.7. Their density-of-states mass, with all bands and valleys, is 14.0 mₑ. At the edge's own wavevector, the next band lies 0.01 eV lower. Among the states within 0.1 eV of the edge, that vertical distance is no smaller.", "The remaining notes are on the crystal's structure and ground state.", "Its volume ends 8% smaller and its cell's b ends 7% shorter than in the measured structure from which it began. The calculation leaves out thermal and zero-point expansion."], "on_the_method": {"known_error": "We have no test on crystals of molecules or on bands as narrow as its electrons' and holes', whose masses depend strongly on the functional, and whose real carriers often hop as small polarons."}}, "run_times": {"this_property": ["r²SCAN+rVV10 single point with band energies, 6 runs (68 atoms, 18 k-points): from 15 s (bands at 27 k-points) to 3.4 min (bands at 320 k-points) on 16 vCPUs, summing to 8.6 min.", "BoltzTraP2, band interpolation and Boltzmann transport (68 atoms, 6 bands, 258 irreducible k-points): 5 s on 4 vCPUs (Intel Xeon).", "Together these used 2.3 vCPU-hours."]}}